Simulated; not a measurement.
{"series": "Cs through sheets with two chalcogen vacancies, one in each face and as close as they can be", "what_changes": "the sheet", "about": "These values are gathered from the members' own records, and the series may have further members that aren't given here. A pair of members is compared in the methods that have both. The methods disagree on it if two put it in opposite orders, each by more than any stated margin, and it's otherwise too close to tell if one is within that margin. Signs are counted likewise. A percentage is null where the mean size is within the margin. Agreement between methods doesn't show that they're right.", "quantities": [{"quantity": "the barrier for one neutral atom to pass through, from where it lands on the upper face (0 where it falls into the opening; a low one can hide a deep trap, as it leaves out the energy to get away), in eV", "methods_and_checks": ["Plane-wave PAW DFT in our DFT code, on a neutral, free-standing sheet. r²SCAN+rVV10 (in TaS₂ and NbS₂, rev-vdW-DF2) relaxed the minima and paths, which the learned potential PET-MAD-S 1.6 proposed, and the other functionals are single points at its structures. The barriers are unchecked, as we found no measured one for a metal's passage through a known opening. Against related measurements, mostly on supported sheets or bulk crystals, r²SCAN+rVV10 missed two of our marks. Taking a top under the free atom's energy plus 0.3 eV as passable, it gave 4 of 5 reported outcomes (3 of them inferred with DFT's help), but not the only one that was blocked, Au at bilayer silica. For K on graphene it gave a binding 46% (0.46 eV) stronger, and a height just over 7% lower, than those on graphite, against marks of 25% and 7%. It met our marks on 6 bond lengths in graphene's holes (1.2% off on average; 4 are EXAFS fits of N-doped carbon powders) and on adatoms' sites and magnetism (5 of 6 right, but not Co's site). The search can miss a lower path or minimum. A second one, with other random starts and twice the effort, moved 5 of 58 random cases' barriers by over 0.1 eV: one down by 0.4 eV (53%), and four up by 8 to 14%. Another learned potential led DFT to a barrier over 0.1 eV lower in 2 of 27 (by 4 to 5%), and to such a deeper minimum in 1 of 28 (by 7% of its binding). Cells about twice as large moved 10 barriers by 0.05 eV on average (1.5% of their mean, but 45% of the smallest), and their binding energies by up to 7%, though the cases that depend most on the k-mesh weren't among them. In 4 cases VASP, on the same structures, differed by up to 0.02 eV in the barrier (at most 8%) and up to 0.13 eV in the binding energy (29% of that one)."], "members": [{"member": "monolayer 1H-MoSe₂", "note": "In r²SCAN+rVV10 the cell's moment is 1 μB at the upper landing and 3 at the top, so the barrier assumes that the spin changes freely on the way.", "r²SCAN+rVV10": 5.4, "HSE06+rVV10": 4.1, "rev-vdW-DF2": 5.71, "RPBE": 6.24}, {"member": "monolayer 1H-MoS₂", "note": "In r²SCAN+rVV10 the cell's moment is 1 μB at the upper landing and 3 at the top, so the barrier assumes that the spin changes freely on the way.", "r²SCAN+rVV10": 8.68, "HSE06+rVV10": 7.57, "rev-vdW-DF2": 8.78, "RPBE": 9.4}, {"member": "monolayer 1H-MoTe₂", "r²SCAN+rVV10": 2.12, "HSE06+rVV10": 1.14, "rev-vdW-DF2": 2.63, "RPBE": 2.56}, {"member": "monolayer 1H-NbS₂", "rev-vdW-DF2": 4.72, "r²SCAN+rVV10": 4.91, "RPBE": 5.05}, {"member": "monolayer 1H-TaS₂", "rev-vdW-DF2": 5.18, "r²SCAN+rVV10": 5.26, "RPBE": 5.64}, {"member": "monolayer 1H-WSe₂", "r²SCAN+rVV10": 6.36, "HSE06+rVV10": 5.39, "rev-vdW-DF2": 6.77, "RPBE": 7.43}, {"member": "monolayer 1H-WS₂", "r²SCAN+rVV10": 10.52, "HSE06+rVV10": 9.87, "rev-vdW-DF2": 10.42, "RPBE": 11.2}, {"member": "monolayer 1T-HfSe₂", "r²SCAN+rVV10": 3.13, "HSE06+rVV10": 3.0, "rev-vdW-DF2": 2.78, "RPBE": 3.23}, {"member": "monolayer 1T-HfS₂", "r²SCAN+rVV10": 3.84, "HSE06+rVV10": 3.73, "rev-vdW-DF2": 3.45, "RPBE": 3.95}, {"member": "monolayer 1T-PtSe₂", "r²SCAN+rVV10": 3.58, "HSE06+rVV10": 3.37, "rev-vdW-DF2": 3.55, "RPBE": 3.78}, {"member": "monolayer 1T-PtS₂", "r²SCAN+rVV10": 4.84, "HSE06+rVV10": 4.44, "rev-vdW-DF2": 4.87, "RPBE": 5.08}, {"member": "monolayer 1T-TiS₂", "note": "In r²SCAN+rVV10 the cell's moment is 5 μB at the upper landing and 3 at the top, so the barrier assumes that the spin changes freely on the way. ", "r²SCAN+rVV10": 3.5, "HSE06+rVV10": 3.55, "rev-vdW-DF2": 3.1, "RPBE": 3.36}, {"member": "monolayer 1T-ZrS₂", "r²SCAN+rVV10": 2.87, "HSE06+rVV10": 2.5, "rev-vdW-DF2": 2.68, "RPBE": 3.0}], "agreement": {"margin": 0.1, "all methods": {"on_each_member's_sign": {"agree": 13, "disagree": 0}, "on_each_pair's_order": {"agree": 72, "disagree": 2, "too_close_to_tell": 4}}, "rev-vdW-DF2 against r²SCAN+rVV10": {"on_each_member's_sign": {"agree": 13, "disagree": 0}, "on_each_pair's_order": {"agree": 73, "disagree": 0, "too_close_to_tell": 5}, "mean_difference": -0.0285, "mean_absolute_difference_as_percent_of_the_mean_size": 4.8, "mean_absolute_difference_in_changes_between_members_as_percent_of_their_mean_size": 13.2}, "RPBE against r²SCAN+rVV10": {"on_each_member's_sign": {"agree": 13, "disagree": 0}, "on_each_pair's_order": {"agree": 76, "disagree": 0, "too_close_to_tell": 2}, "mean_difference": 0.378, "mean_absolute_difference_as_percent_of_the_mean_size": 8.0, "mean_absolute_difference_in_changes_between_members_as_percent_of_their_mean_size": 15.4}, "HSE06+rVV10 against r²SCAN+rVV10": {"on_each_member's_sign": {"agree": 11, "disagree": 0}, "on_each_pair's_order": {"agree": 53, "disagree": 1, "too_close_to_tell": 1}, "mean_difference": -0.562, "mean_absolute_difference_as_percent_of_the_mean_size": 11.5, "mean_absolute_difference_in_changes_between_members_as_percent_of_their_mean_size": 18.9}}}, {"quantity": "the atom's binding energy in the deepest minimum that was found at the opening with the sheet's atoms in their places, from the free atom (positive where it binds), in eV", "methods_and_checks": ["Plane-wave PAW DFT in our DFT code, on a neutral, free-standing sheet. r²SCAN+rVV10 (in TaS₂ and NbS₂, rev-vdW-DF2) relaxed the minima and paths, which the learned potential PET-MAD-S 1.6 proposed, and the other functionals are single points at its structures. The barriers are unchecked, as we found no measured one for a metal's passage through a known opening. Against related measurements, mostly on supported sheets or bulk crystals, r²SCAN+rVV10 missed two of our marks. Taking a top under the free atom's energy plus 0.3 eV as passable, it gave 4 of 5 reported outcomes (3 of them inferred with DFT's help), but not the only one that was blocked, Au at bilayer silica. For K on graphene it gave a binding 46% (0.46 eV) stronger, and a height just over 7% lower, than those on graphite, against marks of 25% and 7%. It met our marks on 6 bond lengths in graphene's holes (1.2% off on average; 4 are EXAFS fits of N-doped carbon powders) and on adatoms' sites and magnetism (5 of 6 right, but not Co's site). The search can miss a lower path or minimum. A second one, with other random starts and twice the effort, moved 5 of 58 random cases' barriers by over 0.1 eV: one down by 0.4 eV (53%), and four up by 8 to 14%. Another learned potential led DFT to a barrier over 0.1 eV lower in 2 of 27 (by 4 to 5%), and to such a deeper minimum in 1 of 28 (by 7% of its binding). Cells about twice as large moved 10 barriers by 0.05 eV on average (1.5% of their mean, but 45% of the smallest), and their binding energies by up to 7%, though the cases that depend most on the k-mesh weren't among them. In 4 cases VASP, on the same structures, differed by up to 0.02 eV in the barrier (at most 8%) and up to 0.13 eV in the binding energy (29% of that one)."], "members": [{"member": "monolayer 1H-MoSe₂", "r²SCAN+rVV10": 2.97, "HSE06+rVV10": 3.06, "rev-vdW-DF2": 2.55, "RPBE": 2.03}, {"member": "monolayer 1H-MoS₂", "r²SCAN+rVV10": 3.26, "HSE06+rVV10": 3.34, "rev-vdW-DF2": 2.87, "RPBE": 2.36}, {"member": "monolayer 1H-MoTe₂", "r²SCAN+rVV10": 2.75, "HSE06+rVV10": 2.91, "rev-vdW-DF2": 2.35, "RPBE": 1.83}, {"member": "monolayer 1H-NbS₂", "note": "In rev-vdW-DF2 a minimum with an atom of the sheet out of its place lies 0.32 eV deeper.", "rev-vdW-DF2": 3.57, "r²SCAN+rVV10": 3.85, "RPBE": 3.09}, {"member": "monolayer 1H-TaS₂", "rev-vdW-DF2": 3.43, "r²SCAN+rVV10": 3.71, "RPBE": 2.96}, {"member": "monolayer 1H-WSe₂", "r²SCAN+rVV10": 2.67, "HSE06+rVV10": 2.71, "rev-vdW-DF2": 2.3, "RPBE": 1.76}, {"member": "monolayer 1H-WS₂", "r²SCAN+rVV10": 2.93, "HSE06+rVV10": 2.95, "rev-vdW-DF2": 2.58, "RPBE": 2.06}, {"member": "monolayer 1T-HfSe₂", "r²SCAN+rVV10": 2.76, "HSE06+rVV10": 2.73, "rev-vdW-DF2": 2.48, "RPBE": 2.13}, {"member": "monolayer 1T-HfS₂", "r²SCAN+rVV10": 2.88, "HSE06+rVV10": 2.85, "rev-vdW-DF2": 2.66, "RPBE": 2.28}, {"member": "monolayer 1T-PtSe₂", "r²SCAN+rVV10": 3.46, "HSE06+rVV10": 3.51, "rev-vdW-DF2": 3.04, "RPBE": 2.53}, {"member": "monolayer 1T-PtS₂", "r²SCAN+rVV10": 3.7, "HSE06+rVV10": 3.77, "rev-vdW-DF2": 3.28, "RPBE": 2.79}, {"member": "monolayer 1T-TiS₂", "r²SCAN+rVV10": 3.47, "HSE06+rVV10": 3.56, "rev-vdW-DF2": 3.14, "RPBE": 2.69}, {"member": "monolayer 1T-ZrS₂", "r²SCAN+rVV10": 2.84, "HSE06+rVV10": 2.72, "rev-vdW-DF2": 2.68, "RPBE": 2.32}], "agreement": {"margin": 0.1, "all methods": {"on_each_member's_sign": {"agree": 13, "disagree": 0}, "on_each_pair's_order": {"agree": 57, "disagree": 5, "too_close_to_tell": 16}}, "rev-vdW-DF2 against r²SCAN+rVV10": {"on_each_member's_sign": {"agree": 13, "disagree": 0}, "on_each_pair's_order": {"agree": 63, "disagree": 1, "too_close_to_tell": 14}, "mean_difference": -0.332, "mean_absolute_difference_as_percent_of_the_mean_size": 10.5, "mean_absolute_difference_in_changes_between_members_as_percent_of_their_mean_size": 19.7}, "RPBE against r²SCAN+rVV10": {"on_each_member's_sign": {"agree": 13, "disagree": 0}, "on_each_pair's_order": {"agree": 60, "disagree": 1, "too_close_to_tell": 17}, "mean_difference": -0.802, "mean_absolute_difference_as_percent_of_the_mean_size": 25.3, "mean_absolute_difference_in_changes_between_members_as_percent_of_their_mean_size": 32.8}, "HSE06+rVV10 against r²SCAN+rVV10": {"on_each_member's_sign": {"agree": 11, "disagree": 0}, "on_each_pair's_order": {"agree": 41, "disagree": 0, "too_close_to_tell": 14}, "mean_difference": 0.0382, "mean_absolute_difference_as_percent_of_the_mean_size": 2.3, "mean_absolute_difference_in_changes_between_members_as_percent_of_their_mean_size": 21.6}}}]}